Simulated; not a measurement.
{"formula": "LuAu2", "space_group": "I4/mmm", "property": "an error bar on a formation energy", "method": {"name": "BEEF-vdW's ensemble, starting from the crystal as relaxed in r²SCAN", "program": "VASP 6.6.1", "settings": {"compare": "elements"}, "run_in": "BEEF-vdW", "as_run": ["Energies in BEEF-vdW, by VASP. Each spread is one standard deviation over its ensemble of functionals, with the structures and densities held.", "The crystal was relaxed again in BEEF-vdW, and its volume grew by 5.6%."], "by_quantity": ["formation energy: BEEF-vdW, with its ensemble's spread"], "in_general": "The crystal, its elements and competing phases are relaxed in BEEF-vdW, which has an ensemble of variants (Wellendorff et al., 2012). All variants are GGAs with the same dispersion, so their spread misses shared errors. Of our 124 nonmagnetic compounds, 65% had a measured enthalpy within one spread. BEEF-vdW's formation enthalpies averaged 0.18 eV per atom too shallow for insulators, 0.12 for carbides, nitrides and borides, and about right for intermetallics. VASP gives the energies, their parts, forces and stresses, and ASE makes the ensemble's members from the parts. Our own scripts step the structures to their minima, take differences between phases, and work out the members' spread and shares."}, "notes": ["Energies in BEEF-vdW, by VASP. Each spread is one standard deviation over its ensemble of functionals, with the structures and densities held.", "It wasn't set against any competing phase."], "structure": {"cell": {"a": 3.652, "c": 8.906}, "sites": [["Lu", "2a", 0, 0, 0], ["Au", "4e", 0, 0, 0.3356]], "relaxed_in": "r²SCAN", "starting_structure": "a calculated one from the Materials Project"}, "values": {"formation_energy_in_BEEF-vdW_in_eV_per_atom": -0.811, "spread_of_the_formation_energy_over_BEEF-vdW's_ensemble_in_eV_per_atom": 0.127}, "notes_on_the_results": {"notes": ["The crystal was relaxed again in BEEF-vdW, and its volume grew by 5.6%.", "Formation energy: −0.811 eV per atom, with a spread of 0.127, from hcp Lu (space group P6_3/mmc) and fcc Au (space group Fm-3m)."], "on_the_method": {"uncertainty_of_the_calculation": {"formation energy": "0.13 eV per atom"}}}, "run_times": {"this_calculation": ["VASP, BEEF-vdW single point (3 atoms, 75 k-points, light settings): 15 s on 16 vCPUs (AMD EPYC).", "The learned potential PET-OMat, finite-difference Hessian to precondition DFT's relaxation, 2 runs (3 atoms): 8 to 12 s each on 4 vCPUs (AMD EPYC).", "VASP, BEEF-vdW relaxation, 2 runs (3 atoms): 2.2 min (400 k-points, 4 steps) and 3.9 min (1,600 k-points, 3 steps) on 16 vCPUs (AMD EPYC).", "VASP, BEEF-vdW single point with its error ensemble, 3 runs: from 13 s (1 atom, 18×18×18 k-mesh) to 74 s (3 atoms, 1,600 k-points) on 16 vCPUs (AMD EPYC), summing to 2.7 min.", "Together these used 2.4 vCPU-hours."]}}